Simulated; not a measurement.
{"fragment": "cyclo[C(CH2CH3)(O)CCCHCHCH]", "formula": "C8H8O", "face": "Mo(321)", "about": "Part of a network of reactions for the thermal atomic layer deposition of Mo on itself. The slab was cut from the crystal at rev-vdW-DF2's lattice (a = 3.149 Å), and is 8.2 Å thick, with its lowest 45% of atoms held. It has narrow (110) terraces, between close-packed steps. In rev-vdW-DF2's tests of this slab with Cl, CO and an adatom, a finer k-mesh than the energies' moved an energy of adsorption by up to 0.02 eV (0.9%), a wider cell (where the site was the same) by 0.010 eV (0.5%), and more held layers by 0.007 eV (0.4%), where the percentages are of those energies' mean size.", "method": "Plane-wave PAW DFT. rev-vdW-DF2 made the structures and vibrations, from starts that learned potentials proposed, and r²SCAN+rVV10, optB88-vdW and RPBE are single points on those structures. optB88-vdW is close kin to rev-vdW-DF2, so their agreement shows little, and RPBE has no dispersion, so it binds large fragments too weakly. A star marks what is adsorbed. Each fragment is alone in its cell on a clean face, where a film that grows is crowded and rough. Energies are electronic, with no zero-point energy unless they say so. The slab is Mo66, with its lowest 30 atoms held, in a cell of 1.11 nm² by 27.5 Å, with a dipole correction. Its k-mesh is 2×2 shifted for structures and 3×3 for energies, which are extrapolated from a Gaussian smearing of 0.2 eV. Each energy had a search for lower electronic states. rev-vdW-DF2's also tested for a magnet, and the other methods have spin only where it found one. Free molecules and solids were relaxed in rev-vdW-DF2 too, in cells and meshes of their own, and each method has one cutoff for them and the slab. Atoms count as bonded within 1.22 times the sum of their covalent radii plus 0.1 Å, and hollows of different stacking aren't told apart. Wavenumbers are with the slab held still, so by the reduced mass the stretch of a bond to one of its atoms is too low, by up to about half where that atom is much the lighter.", "search": "The learned potential PET-MAD relaxed 112 starts, which were made by docking it at random sites. It then tried 96 changes to the lowest. Another learned potential relaxed 144 more starts. DFT relaxed 4 of the proposed structures.", "known_errors": ["Against 9 binding energies of H, O and small molecules on Ru, Rh and Ir, derived from measurements, the mean absolute error was 0.33 eV (29% of the mean size) in rev-vdW-DF2, 0.49 (43%) in r²SCAN+rVV10, 0.33 (29%) in optB88-vdW and 0.29 (25%) in RPBE. In rev-vdW-DF2, all of them were too strong. RPBE's error is mostly that of NH₃ and two alkanes, which it binds too weakly or not at all. In rev-vdW-DF2, 7 differences between them of over 0.2 eV (0.61 on average) were 25% off, and 100% had the right sign. So rev-vdW-DF2 missed our pass mark (0.2 eV and 25%, with differences under 50% off and 85% right in sign). Trends between faces are barely tested. No measured case had a halogen, a precursor or a large ligand, or was on Mo or a compound.", "A random 75 early fragments were searched again, about three times as hard and from another seed. In rev-vdW-DF2 that found a state over 0.1 eV lower (3% of a mean formation energy) in 6 of them, by at most 0.8 eV. The larger ones among them had had about 50 to 65 starts on PET-MAD, where later ones have 112."], "first_starts_that_became_something_else_on_PET-MAD": {"CH3CH2C(O)CHCHCHCC*": 15, "CH3CH2C(O)CCCHCHCH*": 10, "cyclo[C(CH2CH3)CCCHCHCH]* + O*": 4, "[CH3][CH2][C]12[C][C][CH][CH][CH]1[O]2*": 1, "others": 1}, "formation_energy_eV": {"reaction": "8 CH4(g) + H2O(g) → cyclo[C(CH2CH3)(O)CCCHCHCH]* + 13 H2(g)", "rev-vdW-DF2": 5.08, "r²SCAN+rVV10": 5.84, "optB88-vdW": 5.18, "RPBE": 8.38, "range": "3.30 eV, 54% of their mean size (0.76 eV without RPBE)", "signs": "agree"}, "in_rev-vdW-DF2": {"bonded": "C to 1 Mo (×2); O to 2 Mo; C to 4 Mo; C to 3 Mo; C to 2 Mo", "bonds_to_the_slab_Å": {"C8–Mo(s)": [2.41], "O9–Mo(s)": [2.07, 2.13], "C10–Mo(s)": [2.22, 2.29, 2.49, 2.53], "C11–Mo(s)": [2.23, 2.25, 2.28], "C14–Mo(s)": [2.29], "C16–Mo(s)": [2.3, 2.5]}, "own_bonds_Å": {"C1–C5": 1.52, "C5–C8": 1.53, "C8–O9": 1.47, "C8–C10": 1.56, "C10–C11": 1.47, "C11–C12": 1.44, "C12–C14": 1.41, "C8–C16": 1.57, "C14–C16": 1.47}, "bader_charge_e": -2.25, "bader_charges_e": {"C1": 0.02, "C5": 0.06, "C8": 0.41, "O9": -1.07, "C10": -0.58, "C11": -0.61, "C12": -0.08, "C14": -0.2, "C16": -0.3}, "work_function_eV": {"clean": 4.45, "with_it": 3.95}, "d_band_centre_of_the_bonded_atoms_when_clean_eV": -0.19, "largest_move_of_a_slab_atom_Å": 0.23, "wavenumbers_cm-1": "82 97 147 159 178 205 208 256 290 350 377 423 460 475 508 559 567 604 660 716 746 805 821 831 895 929 938 959 988 1051 1063 1089 1099 1197 1235 1261 1296 1345 1348 1384 1411 1428 1433 2882 2932 2969 2981 3007 3015 3017 3051", "poses_and_their_eV_above_it_on_the_structures_mesh": [["C to 1 Mo (×2); O to 2 Mo; C to 4 Mo; C to 3 Mo; C to 2 Mo", 0.0], ["C to 1 Mo (×2); O to 2 Mo; C to 4 Mo; C to 3 Mo; C to 2 Mo", 0.07], ["C to 1 Mo (×3); O to 2 Mo; C to 4 Mo; C to 3 Mo; C to 2 Mo", 0.37]], "structure_Å": "C1 0.00 0.00 2.77; H2 0.14 -1.08 2.60; H3 0.56 0.28 3.67; H4 0.45 0.54 1.91; C5 -1.47 0.36 2.92; H6 -1.60 1.44 3.08; H7 -1.90 -0.15 3.81; C8 -2.35 -0.03 1.72; O9 -2.21 -1.47 1.48; C10 -2.06 0.78 0.42; C11 -2.51 2.18 0.52; C12 -3.58 2.53 1.42; H13 -3.82 3.58 1.61; C14 -4.33 1.54 2.08; H15 -5.05 1.84 2.84; C16 -3.88 0.15 1.99; H17 -4.23 -0.50 2.80; Mo(s) -3.74 -1.08 0.05; Mo(s) -1.52 -2.81 0.07; Mo(s) -3.59 1.60 -1.37; Mo(s) -1.50 -0.23 -1.48; Mo(s) -0.60 2.18 -0.64; Mo(s) -2.55 4.10 -0.70; Mo(s) -5.49 0.88 0.22"}, "run_times": ["a search for a fragment's poses with the learned potential PET-MAD (83 atoms): 602 s on 16 vCPUs (AMD EPYC).", "relaxations with a learned potential, and not DFT (83 atoms): 31 s on one shared H100.", "rev-vdW-DF2 relaxation of a slab, 5 runs (66 to 83 atoms): 29 to 478 s each on 16 vCPUs (AMD EPYC, Intel Xeon).", "rev-vdW-DF2 single point on a slab, with a search for lower electronic states, 3 runs (66 to 83 atoms): 27 to 1,078 s each on 16 vCPUs (AMD EPYC, Intel Xeon).", "r²SCAN+rVV10 single point on a slab, with a search for lower electronic states, 2 runs (66 to 83 atoms): 185 to 728 s each on 16 vCPUs (AMD EPYC).", "optB88-vdW single point on a slab, with a search for lower electronic states, 2 runs (66 to 83 atoms): 40 to 192 s each on 16 vCPUs (AMD EPYC, Intel Xeon).", "RPBE single point on a slab, with a search for lower electronic states, 2 runs (66 to 83 atoms): 35 to 60 s each on 16 vCPUs (AMD EPYC).", "rev-vdW-DF2 force constants of an adsorbate by finite differences in the DFT code, 3 runs (83 atoms): 746 to 2,280 s each on 16 vCPUs (AMD EPYC, Intel Xeon)."]}